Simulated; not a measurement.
{"title": "The resistivity that dilute Sn adds to CoSi2", "method": "Plane-wave PAW DFT in our DFT code, at 570 eV with a Fermi–Dirac smearing of 0.1 eV. In a small cell of 81 sites, r²SCAN relaxed each defect from one or more shaken starts with no symmetry, and the lowest end was searched for lower electronic and magnetic states in each functional but LAK, which is run without spin, and only where r²SCAN finds no moment. A moment that gains under 0.01 eV is dropped. That form, and up to two within 0.2 eV of it, were then relaxed with their symmetry held in a large cell of 192 sites at the crystal's own lattice, which chose between them. The resistivity is that of a lone defect in the infinite metal, to all orders in the large cell's self-consistent potential (on 4×4×4 k-points), and is averaged over its equivalent sites and orientations. One at.% is one defect for each 100 of the crystal's atoms. Between the sites, a separate search in that small cell began from the host's own relaxed interstitials, with the guest in the place of a neighbouring host atom. Up to five of its lowest new ends were further starts, and were ranked in the large cell too. One is taken if it's lower by about 0.02 eV or more. At the Co site, a separate search in that small cell began with the guest in holes beside the empty site, or in the place of an unlike neighbour that had moved onto it. A few of its lowest new ends were further starts, and were ranked in the large cell too. One is taken if it's lower by about 0.02 eV or more. At the Co site, a lower form of another sort, with the guest well off that site or a host atom off its own, is given separately, as a pair. Its gain is from the final runs, while the energies of the next lowest ends are the relaxations', so the two can differ. PBEsol, RPBE and LAK take the same structure, scaled to their own volume of the crystal. It's the cold, dilute limit, with no phonons, clusters or Kondo effect, and with no spin–orbit coupling unless that is named.", "our tests": "In our r²SCAN tests on about ten symmetric defects in six good metals, a denser mesh or a smearing of 0.04 eV changed the resistivity by at most 2%, and a cell of half the size by at most 4% (or 5% for one very weak scatterer). On 28 impurities' places, about twice as many fresh starts of the same kinds found nothing lower by more than about 0.01 eV, but other kinds of start often did. The functionals' spread is no bound on the error. Every guest between the sites also had a separate search, which began with it in a host atom's place. That found a lower form for about one in twelve, all in compounds, and their records give that form or tell of it. About half of all the guests between the sites also had a wider search in VASP, which led to a form lower than ours for about 4% of them, so some of the rest probably have one too. Where H, B, C, N, O, F, P, S, Cl or Ar stands for a host atom, it was also searched from farther off that site. That found a lower form or pair at about one site in five, as their records say. Other guests had that search only in a few roomy hosts. About 600 of the searched sites also had a wider search in VASP, which led to a still lower form or pair at about 4% of them, so some of the rest probably have one too.", "lab check": "This method passed its lab check on elemental metals. The main method differed from the measured residual resistivities of 67 solutes and vacancies, in 12 elemental metals, by 30% on average, where our limit for passing is 35%. The 6 vacancies were off by a factor of 1.6 on average (5 too high), and the 12 solutes in cobalt by a factor of 1.6 on average (11 too low). The worst was a magnetic solute, too low by a factor of 4.9 in r²SCAN, but within a quarter in three other functionals. The main method differed from 6 less certain values, among them Ru's only two, by a factor of 2.3 on average. We found no measurement for Rh, Ir or a compound.", "host": {"formula": "CoSi2", "structure": "fluorite", "space group": "Fm-3m (225)", "a, b and c in r²SCAN, Å": [5.316, 5.316, 5.316]}, "defects": [{"defect": "Sn as an extra atom that has pushed Si off its site", "the added resistivity in the dilute limit, in µΩ·cm per at.%, as a mean over directions": {"r²SCAN": 17.6, "PBEsol": 17.3, "RPBE": 17.6, "LAK": 18.0}, "the methods' range, as % of their mean": 4, "that resistivity from the small cell, in r²SCAN": {"relaxed": 15.9}, "the relaxed defect, in r²SCAN": {"nearest atoms' distances from it, Å (and those of their sites in the perfect crystal)": ["1 Co at 2.41 (2.27)", "2 Co at 2.41 (2.29)", "1 Si at 2.52 (0.05)", "2 Si at 2.73 (2.63)", "1 Si at 2.73 (2.64)", "1 Si at 2.83 (2.68)", "2 Si at 2.83 (2.69)"], "largest move of a host atom, Å": 2.47, "its distance from the nearest site, which is Si's, Å": 0.05, "host atoms that moved over 1 Å": ["Si by 2.47 Å, to 0.19 Å from the nearest site, which is Co's", "Co by 2.25 Å, to 2.08 Å from the nearest site, which is Si's"], "swelling of the crystal at a fixed number of sites, Å³, from the stress": 22.9, "Bader charge, e": 0.53, "host atoms' median Bader charges, e": {"Co": -1.18, "Si": 0.59}}, "search": {"starts": 2, "of which ended in this form": 1, "next lowest ends, in r²SCAN": [{"eV higher, in the large cell": 2.27, "nearest atoms": {"Si": 8, "Co": 6}, "shortest distance, Å": 2.58}]}, "doubts": ["Some of these results are doubtful; see the notes after them."], "notes_on_the_results": {"doubts": ["A host atom has moved 2.47 Å from its site, so the method is less reliable for it.", "In r²SCAN the pair of the guest and the pushed atom is hardly bound, if at all, as its energy is +0.05 eV against two separate defects, Sn on the Si site and an extra Si atom."]}}, {"defect": "Sn on the Co site", "the added resistivity in the dilute limit, in µΩ·cm per at.%, as a mean over directions": {"r²SCAN": 4.91, "PBEsol": 4.77, "RPBE": 4.97, "LAK": 5.22}, "the methods' range, as % of their mean": 9, "that resistivity from the small cell, in r²SCAN": {"relaxed": 5.3, "with the host's atoms left on their sites": 10.1}, "the relaxed defect, in r²SCAN": {"nearest atoms' distances from it, Å (and those of their sites in the perfect crystal)": ["8 Si at 2.62 (2.30)"], "largest move of a host atom, Å": 0.32, "swelling of the crystal at a fixed number of sites, Å³, from the stress": 20.4, "Bader charge, e": -0.29, "host atoms' median Bader charges, e": {"Co": -1.18, "Si": 0.58}}, "search": {"starts": 1}, "notes_on_the_results": {"doubts": ["In r²SCAN it's only metastable, since the same atoms are 0.39 eV lower as a pair: Sn on one of Si's sites, near Si on the Co site."]}}, {"defect": "Sn on the Si site", "the added resistivity in the dilute limit, in µΩ·cm per at.%, as a mean over directions": {"r²SCAN": 1.29, "PBEsol": 1.24, "RPBE": 1.28, "LAK": 1.35}, "the methods' range, as % of their mean": 9, "that resistivity from the small cell, in r²SCAN": {"relaxed": 1.32, "with the host's atoms left on their sites": 0.316}, "the relaxed defect, in r²SCAN": {"nearest atoms' distances from it, Å (and those of their sites in the perfect crystal)": ["4 Co at 2.43 (2.30)", "6 Si at 2.73 (2.66)"], "largest move of a host atom, Å": 0.13, "swelling of the crystal at a fixed number of sites, Å³, from the stress": 10.6, "Bader charge, e": 0.59, "host atoms' median Bader charges, e": {"Co": -1.17, "Si": 0.58}}, "search": {"starts": 1}}], "lower pairs": [{"defect": "Sn on one of Si's sites, near Si on the Co site", "the added resistivity in the dilute limit, in µΩ·cm per at.%, as a mean over directions": {"r²SCAN": 8.0, "PBEsol": 7.97, "RPBE": 8.16, "LAK": 8.21}, "the methods' range, as % of their mean": 3, "its energy less that of Sn on the Co site, which has the same atoms, eV": {"r²SCAN": -0.39, "PBEsol": -0.39, "RPBE": -0.39}, "that resistivity from the small cell, in r²SCAN": {"relaxed": 8.09}, "the relaxed defect, in r²SCAN": {"nearest atoms' distances from it, Å (and those of their sites in the perfect crystal)": ["3 Co at 2.41 (2.29)", "1 Si at 2.54 (0.04)", "3 Si at 2.73 (2.63)", "3 Si at 2.83 (2.68)"], "largest move of a host atom, Å": 2.49, "distance from the site's middle, Å": 2.35, "its distance from the nearest site, which is Si's, Å": 0.04, "host atoms that moved over 1 Å": ["Si by 2.49 Å, to 0.19 Å from the nearest site, which is Co's"], "swelling of the crystal at a fixed number of sites, Å³, from the stress": 18.3, "Bader charge, e": 0.54, "host atoms' median Bader charges, e": {"Co": -1.17, "Si": 0.58}}, "search": {"starts": 2, "of which ended in this form": 1, "next lowest ends, in r²SCAN": [{"eV higher, in the large cell": 0.4, "nearest atoms": {"Si": 8}, "shortest distance, Å": 2.62}]}, "doubts": ["Some of these results are doubtful; see the notes after them."], "notes_on_the_results": {"doubts": ["In r²SCAN the pair is hardly bound, if at all, as its energy is +0.04 eV against two separate defects, Sn on the Si site and Si on the Co site."]}}], "where it sits": {"about": "Each place's energy over the lowest one's, in eV, with any host atom that it replaces returned to the crystal. Vibrations are left out, and this doesn't say how much dissolves. Those of the lower pairs that have a displaced host atom are left out of all this, and can be the lowest near a bound. The energies depend on the host's chemical potentials, and are given at the two outer bounds, where one of its own point defects costs nothing. A compound that forms a second phase first can stop an eV or more short of either. A functional is left out if those defects lack it, or if in it they would form by themselves. A place that is lowest at both bounds is lowest at any composition, and otherwise these don't settle it.", "at the bound that is rich in Co": {"as an extra atom that has pushed Si off its site": {"r²SCAN": 1.76, "PBEsol": 1.55, "RPBE": 1.57}, "on the Co site": {"r²SCAN": 1.84, "PBEsol": 1.7, "RPBE": 1.78}, "on the Si site": {"r²SCAN": 0.0, "PBEsol": 0.0, "RPBE": 0.0}}, "at the bound that is rich in Si": {"as an extra atom that has pushed Si off its site": {"r²SCAN": 1.29, "PBEsol": 1.12, "RPBE": 1.12}, "on the Co site": {"r²SCAN": 0.44, "PBEsol": 0.42, "RPBE": 0.42}, "on the Si site": {"r²SCAN": 0.0, "PBEsol": 0.0, "RPBE": 0.0}}, "halfway between those": {"as an extra atom that has pushed Si off its site": {"r²SCAN": 1.52, "PBEsol": 1.34, "RPBE": 1.34}, "on the Co site": {"r²SCAN": 1.14, "PBEsol": 1.06, "RPBE": 1.1}, "on the Si site": {"r²SCAN": 0.0, "PBEsol": 0.0, "RPBE": 0.0}}}, "series": ["The resistivity of Sn between the sites in conductors for wiring", "The resistivity of foreign atoms between the sites of CoSi2", "The resistivity of Sn in place of an atom in conductors for wiring", "The resistivity of foreign atoms on the Co site of CoSi2", "The resistivity of foreign atoms on the Si site of CoSi2", "The resistivity of Sn paired with a vacancy or a displaced atom in conductors for wiring"], "structures, in r²SCAN": {"crystal": {"primitive vectors, Å": [[0.0, 2.658, 2.658], [2.658, 0.0, 2.658], [2.658, 2.658, 0.0]], "atoms, Å": ["Co 0 0 0", "Si 1.329 1.329 1.329", "Si 3.987 3.987 3.987"], "supercell, in primitive vectors": [[4, 0, 0], [0, 4, 0], [0, 0, 4]]}, "Sn as an extra atom that has pushed Si off its site": {"place in the crystal, Å": [9.32, 3.954, 9.336], "nearest atoms, from there": ["Sn 0 0 0", "Co -1.407 -1.383 1.383", "Co 1.378 -1.364 -1.436", "Co 1.378 1.436 1.364", "Si -1.378 1.493 -1.493", "Si -0.01 -2.726 -0.032", "Si -0.01 0.032 2.726", "Si 2.733 0.029 -0.029", "Si 0.073 -0.069 -2.826", "Si 0.073 2.826 0.069", "Si -2.822 -0.185 0.185", "Si 2.66 0.031 2.644", "Si 2.66 -2.644 -0.031", "Si -0.001 -2.654 2.654", "Si -2.695 -2.686 -0.036", "Si -0.012 2.704 2.677", "Si -2.695 0.036 2.686", "Si -0.012 -2.677 -2.704", "Si 2.685 2.708 -0.032", "Si 2.685 0.032 -2.708", "Si 0.077 2.815 -2.815", "Si -2.76 -0.16 -2.883", "Si -2.76 2.883 0.16", "Co -3.596 1.371 -1.371", "Co 1.322 -3.966 1.304", "Co 1.322 -1.304 3.966", "Co 3.978 -1.308 1.308"]}, "Sn on the Co site": {"place in the crystal, Å": [0.0, 0.0, 0.0], "nearest atoms, from there": ["Sn 0 0 0", "Si 1.511 1.511 1.511", "Si -1.511 -1.511 1.511", "Si -1.511 1.511 -1.511", "Si -1.511 1.511 1.511", "Si 1.511 -1.511 -1.511", "Si 1.511 -1.511 1.511", "Si 1.511 1.511 -1.511", "Si -1.511 -1.511 -1.511", "Co 2.678 2.678 0", "Co -2.678 -2.678 0", "Co 2.678 0 2.678", "Co 0 -2.678 2.678", "Co -2.678 0 -2.678", "Co 0 2.678 -2.678", "Co 0 2.678 2.678", "Co -2.678 0 2.678", "Co -2.678 2.678 0", "Co 0 -2.678 -2.678", "Co 2.678 0 -2.678", "Co 2.678 -2.678 0"]}, "Sn on the Si site": {"place in the crystal, Å": [1.329, 1.329, 1.329], "nearest atoms, from there": ["Sn 0 0 0", "Co -1.402 -1.402 -1.402", "Co 1.402 1.402 -1.402", "Co 1.402 -1.402 1.402", "Co -1.402 1.402 1.402", "Si 0 0 2.735", "Si 0 2.735 0", "Si -2.735 0 0", "Si 2.735 0 0", "Si 0 -2.735 0", "Si 0 0 -2.735", "Si 2.675 2.675 0.003", "Si -2.675 -2.675 0.003", "Si 2.675 0.003 2.675", "Si -0.003 -2.675 2.675", "Si -2.675 0.003 -2.675", "Si -0.003 2.675 -2.675", "Si 0.003 2.675 2.675", "Si -2.675 -0.003 2.675", "Si -2.675 2.675 -0.003", "Si 0.003 -2.675 -2.675", "Si 2.675 -0.003 -2.675", "Si 2.675 -2.675 -0.003"]}, "Sn on one of Si's sites, near Si on the Co site": {"place of the site that lost its atom, Å": [0.0, 0.0, 0.0], "nearest atoms, from there": ["Si -0.109 -0.109 -0.109", "Sn 1.355 1.355 1.355", "Si -1.433 -1.433 1.423", "Si -1.433 1.423 -1.433", "Si 1.423 -1.433 -1.433", "Si -1.471 1.433 1.433", "Si 1.433 -1.471 1.433", "Si 1.433 1.433 -1.471", "Si -1.48 -1.48 -1.48", "Co -0.006 -2.659 2.657", "Co -0.006 2.657 -2.659", "Co -2.659 -0.006 2.657", "Co -2.659 2.657 -0.006", "Co 2.657 -0.006 -2.659", "Co 2.657 -2.659 -0.006", "Co -2.67 -2.67 -0.005", "Co -2.67 -0.005 -2.67", "Co -0.005 -2.67 -2.67", "Co 2.722 2.722 -0.077", "Co 2.722 -0.077 2.722", "Co -0.077 2.722 2.722", "Si 1.331 1.331 4.082", "Si 1.331 4.082 1.331", "Si 4.082 1.331 1.331"]}}, "run_times": ["r²SCAN relaxation of the perfect crystal in our DFT code (3 atoms): 4 s on 8 vCPUs (AMD EPYC).", "r²SCAN relaxations from several starts, without symmetry, in our DFT code, 5 runs (81 to 82 atoms): 354 to 843 s each on 16 vCPUs (AMD EPYC, Intel Xeon Platinum 8488C).", "r²SCAN relaxation in our DFT code, 5 runs (192 to 193 atoms): 73 to 705 s each on 16 vCPUs (AMD EPYC, AMD EPYC 9755, AMD EPYC 9R45, Intel Xeon, Intel Xeon 6975P-C).", "r²SCAN search for lower electronic states in our DFT code, 4 runs (81 to 82 atoms): 210 to 512 s each on 16 vCPUs (AMD EPYC, Intel Xeon).", "PBEsol stresses of the perfect crystal, for its volume, in our DFT code (3 atoms): 7 s on 8 vCPUs (AMD EPYC).", "PBEsol search for lower electronic states in our DFT code, 4 runs (81 to 82 atoms): 190 to 368 s each on 16 vCPUs (AMD EPYC 9755, Intel Xeon).", "RPBE stresses of the perfect crystal, for its volume, in our DFT code (3 atoms): 8 s on 8 vCPUs (AMD EPYC).", "RPBE search for lower electronic states in our DFT code, 4 runs (81 to 82 atoms): 105 to 291 s each on 16 vCPUs (AMD EPYC, Intel Xeon, Intel Xeon 6975P-C).", "r²SCAN residual resistivity in our DFT code, 10 runs (81 to 193 atoms): 51 to 766 s each on 16 vCPUs (AMD EPYC 9755, AMD EPYC 9R45, Intel Xeon, Intel Xeon 6975P-C).", "PBEsol residual resistivity in our DFT code, 4 runs (192 to 193 atoms): 229 to 373 s each on 16 vCPUs (AMD EPYC, Intel Xeon 6975P-C).", "RPBE residual resistivity in our DFT code, 4 runs (192 to 193 atoms): 162 to 445 s each on 16 vCPUs (AMD EPYC, Intel Xeon).", "LAK stresses of the perfect crystal, for its volume, in our DFT code (3 atoms): 12 s on 8 vCPUs (AMD EPYC).", "LAK residual resistivity in our DFT code, 4 runs (192 to 193 atoms): 232 to 808 s each on 16 vCPUs (AMD EPYC, Intel Xeon, Intel Xeon 6975P-C).", "r²SCAN single point on the perfect supercell in our DFT code, 2 runs (81 to 192 atoms): 10 to 18 s each on 16 vCPUs (AMD EPYC).", "PBEsol single point on the perfect supercell in our DFT code (192 atoms): 19 s on 16 vCPUs (AMD EPYC).", "RPBE single point on the perfect supercell in our DFT code (192 atoms): 17 s on 16 vCPUs (AMD EPYC).", "r²SCAN stresses of the perfect crystal, for its volume, in our DFT code (3 atoms): 13 s on 8 vCPUs (AMD EPYC)."]}